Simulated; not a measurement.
{"formula": "CaY2In2", "space_group": "P4/mbm", "property": "magnetic ground state among collinear orders", "method": {"name": "r²SCAN", "program": "dft", "known_error": "On metals with no moment on V to Ni or in an f shell in our tests, it told rightly whether a magnet has a net moment or is an antiferromagnet in 4 of 7, gave moments to 7 of 18 that have no magnetic order, and made weak magnets' moments several times too large. Its competing phases and elements may have used any of our builds. Put on one zero, their energies agreed within 0.13 meV per atom in nine of ten, but about one magnetic run in fifty ended in another state."}, "notes": ["The moments are spins alone, and a site's is that within a sphere whose radius is about 0.4 of its atom's shortest bond.", "The polarisation is averaged over about 0.1 eV.", "r²SCAN can give a metal moments that are too large, or that the real one lacks, and can choose the wrong order."], "caution": "Some of these results are doubtful; see the notes after them.", "values": {"magnetic_order": "ferromagnetic", "kind_of_order_is_decided_in_this_method": false, "net_moment_μB_per_formula_unit": 1.05, "magnetisation_T": 0.083, "site_moments_μB": {"Ca": 0.11, "Y": 0.15}, "spin_polarisation_at_fermi_level_percent": 1, "list_of_orders": [{"order": "parallel spins", "energy_meV_per_magnetic_atom": 0}, {"order": "spins opposed in half of the Y–Y pairs at 4.46 Å", "energy_meV_per_magnetic_atom": 26}, {"order": "no moments", "energy_meV_per_magnetic_atom": 33}]}, "structure": {"cell": {"a": 8.481, "c": 4.09}, "sites": [["Ca", "2a", 0, 0, 0], ["Y", "4h", 0.1727, 0.6727, 0.5], ["In", "4g", 0.3749, 0.8749, 0]], "relaxed_in": "r²SCAN", "starting_structure": "a calculated one from the Alexandria database"}, "ground_state": {"method": "r²SCAN", "program": "dft", "energy_above_hull_meV_per_atom": 40}, "notes_on_the_results": {"notes": ["A rougher run with slight opposed spins ended close enough in energy to parallel spins that those may not be the lowest, so the kind of order isn't decided.", "By their coarse meshes of k-points, the list's energies can be several meV off.", "This is the lowest state found from 12 collinear starts. The list's distances and energies, per Y, are from rougher runs with fewer k-points, on the structure relaxed from parallel spins. With the two compared states relaxed and with the full k-points, the best other state lies 22 meV per Y higher. Most of the moment lies outside the spheres of the atoms that count as magnetic, so these energies aren't couplings between those atoms' spins. One rougher run, whose opposed spins are slight within the atomic spheres, ended 6.9 meV per Y above parallel spins, and isn't counted among the other states. So parallel spins may lead by less or not at all."]}}